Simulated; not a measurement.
{"formula": "Ca2Co2Ga3", "space_group": "C2/m", "property": "orbital make-up of the electronic states", "method": {"name": "r²SCAN, with Löwdin's projections of the states", "program": "our DFT code", "known_error": "In our tests on 61 crystals, our DFT code and VASP agreed within 0.05 eV on a centre and 1 point on a share nine times in ten, but another choice of orbitals often changes a share by 10 to 60% of itself, and typically moves a centre by 0.1 eV, or by 0.3 for an early metal's d and 0.7 for a metal's p."}, "notes": ["Our DFT code projects the states on free atoms' orbitals, made orthogonal by Löwdin's method, and our own script averages over energy, so counts and shares are approximate.", "A shell's centre is the mean energy of the middle 80% of its filled states, over all its element's atoms, and its marks are the means around their 10% and 90% points. Its count includes its share of the bonds, so a formally empty shell has one too.", "Energies are from the Fermi level, and states are counted down to −12 eV, or −17 for Ga 4s and Ga 4p. A shell may have gaps between its marks, so its centre is a mean and needn't be a level. Weight in a distant band can pull a mark far out, and the centre too.", "Densities of states are of both spins, and are converged to about 5%, except beside narrow peaks and in dips. Those at the Fermi level are averaged over about 0.1 eV, so beside a steep edge they take in its tail.", "The rest of the states lies in shells that aren't named, such as most elements' outer s, or in no orbital, as between the atoms. Most metals' empty p shells aren't projected on, so their neighbours' counts and shares take in part of that weight.", "The empty d shell of Ca is projected on for the shares, and not for the counts.", "The d shell of Ca is wide enough to take in part of the neighbours' states, so its weight at the Fermi level can be too high.", "The remaining notes are on the crystal's structure and ground state.", "r²SCAN puts the magnetic metals Cr, Fe and Co too low in energy beside many of their compounds, so one that has been made can seem unstable, most of all where that element is among its competing phases.", "r²SCAN can give a metal moments that are too large, or that the real one lacks, and can choose the wrong order."], "values": {"filled_shells": {"Co 3d": {"electrons_per_atom": 8.0, "centre_eV": -1.69, "lower_mark_eV": -3.1, "upper_mark_eV": -0.5}, "Ga 4s": {"electrons_per_atom": 1.3, "centre_eV": -6.52, "lower_mark_eV": -9.2, "upper_mark_eV": -2.2}, "Ga 4p": {"electrons_per_atom": 2.6, "centre_eV": -2.82, "lower_mark_eV": -6.8, "upper_mark_eV": -0.6}}, "states_at_the_fermi_level_per_eV_per_atom": 0.47, "mean_states_per_eV_per_atom_in_ranges_from_the_fermi_level": {"−1.5 to 0 eV": 0.93, "−0.3 to 0 eV": 0.64, "0 to 0.3 eV": 0.38, "0 to 1.5 eV": 0.51}, "shares_at_the_fermi_level_percent": {"Co 3d": 48, "Ga 4p": 27, "Ca 3d": 14, "Ga 4s": 2, "the rest": 8}, "states_at_the_fermi_level_per_eV_per_atom_of_its_element": {"Ca 3d": 0.23, "Co 3d": 0.78, "Ga 4s": 0.026, "Ga 4p": 0.3}}, "structure": {"cell": {"a": 10.371, "b": 3.997, "c": 7.224, "beta": 120.4}, "sites": [["Ca", "4i", 0.3571, 0, 0.2347], ["Co", "4i", 0.3866, 0, 0.807], ["Ga", "2a", 0, 0, 0], ["Ga", "4i", 0.1559, 0, 0.4413]], "relaxed_in": "r²SCAN", "starting_structure": "a calculated one from the Alexandria database"}, "ground_state": {"method": "r²SCAN", "program": "our DFT code", "energy_above_hull_meV_per_atom": 122, "magnetic_order": "antiferromagnetic"}, "notes_on_the_results": {"notes": ["Within 1.5 eV of the Fermi level the density of states, per eV and atom and averaged over about 0.1 eV, is highest (1.29) at the lower end of that range. Within 1.5 eV of the Fermi level it is lowest (0.37) at +0.15 eV."]}, "run_times": {"this_property": ["Our DFT code, r²SCAN single point with density of states, 2 runs (14 atoms, 180 k-points, 1,360-point k-mesh for the density of states, spin-polarised): 76 to 78 s each on 16 vCPUs (AMD EPYC).", "Of these, the runs added for the analysis of the shells (methods run: r²SCAN) used 21 vCPU-minutes.", "Of these, the runs added for the analysis of the Fermi level (methods run: r²SCAN) used 20 vCPU-minutes.", "A calculation may also rest on runs that weren't added for it."]}}